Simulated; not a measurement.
{"formula": "ScHfZr14", "space_group": "Amm2", "property": "electric field gradients and quadrupole couplings", "method": {"name": "r²SCAN", "program": "dft", "known_error": "In our tests on 74 crystals, 83 quadrupole couplings of various elements lay typically 10% from the measured ones, and within 25% four times in five, though small ones can be far off."}, "notes": ["The gradients are for atoms at rest. Vzz is the tensor's principal value of largest size. A coupling is the size of eQVzz/h, for the isotope's tabulated quadrupole moment Q (Stone, IAEA, INDC(NDS)-0833, 2021). A site's number counts its element's sites in the structure's order.", "Spin–orbit coupling is left out, which can move the gradients at and beside Hf. In our tests it moved some heavy elements' by next to nothing, and Bi's in Bi₂Se₃ by over half."], "caution": "Some of these results are doubtful; see the notes after them.", "structure": {"cell": {"a": 9.98, "b": 7.389, "c": 10.106}, "sites": [["Sc", "2a", 0, 0, 0], ["Hf", "2a", 0, 0, 0.4365], ["Zr", "2b", 0.5, 0, 0.4122], ["Zr", "2b", 0.5, 0, 0.846], ["Zr", "4c", 0.2416, 0, 0.2083], ["Zr", "4c", 0.2582, 0, 0.6396], ["Zr", "4d", 0, 0.2088, 0.7195], ["Zr", "4e", 0.5, 0.2097, 0.1275], ["Zr", "8f", 0.2491, 0.2125, 0.9228]], "relaxed_in": "r²SCAN", "starting_structure": "a calculated one from the Alexandria database"}, "values": {"sites": {"Sc": {"Vzz_1e21_V_per_m2": -1.04, "asymmetry": 0.16, "Vzz_axis": "along c", "isotope": "45Sc", "quadrupole_coupling_size_MHz": 5.54, "highest_NQR_line_MHz": 1.18}, "Hf": {"Vzz_1e21_V_per_m2": 5.56, "asymmetry": 0.09, "isotope": "177Hf", "quadrupole_coupling_size_MHz": 453, "highest_NQR_line_MHz": 97.0}, "Zr1": {"Vzz_1e21_V_per_m2": 3.2, "asymmetry": 0.1, "isotope": "91Zr", "quadrupole_coupling_size_MHz": 13.6, "highest_NQR_line_MHz": 4.08}, "Zr2": {"Vzz_1e21_V_per_m2": 2.02, "asymmetry": 0.63, "isotope": "91Zr", "quadrupole_coupling_size_MHz": 8.6, "highest_NQR_line_MHz": 2.42}, "Zr3": {"Vzz_1e21_V_per_m2": 3.28, "asymmetry": 0.71, "isotope": "91Zr", "quadrupole_coupling_size_MHz": 14.0, "highest_NQR_line_MHz": 3.88}, "Zr4": {"Vzz_1e21_V_per_m2": -2.57, "asymmetry": 0.84, "isotope": "91Zr", "quadrupole_coupling_size_MHz": 11.0, "highest_NQR_line_MHz": 2.98}, "Zr5": {"Vzz_1e21_V_per_m2": 5.72, "asymmetry": 0.19, "isotope": "91Zr", "quadrupole_coupling_size_MHz": 24.4, "highest_NQR_line_MHz": 7.26}, "Zr6": {"Vzz_1e21_V_per_m2": 3.64, "asymmetry": 0.54, "isotope": "91Zr", "quadrupole_coupling_size_MHz": 15.5, "highest_NQR_line_MHz": 4.42}, "Zr7": {"Vzz_1e21_V_per_m2": -4.31, "asymmetry": 0.89, "isotope": "91Zr", "quadrupole_coupling_size_MHz": 18.3, "highest_NQR_line_MHz": 4.94}}}, "ground_state": {"method": "r²SCAN", "program": "dft", "energy_above_hull_meV_per_atom": 79, "magnetic_order": "none"}, "notes_on_the_results": {"notes": ["At Hf, Zr1, Zr2, Zr3, Zr4, Zr5, Zr6 and Zr7, a coarser mesh of k-points may change the gradient by up to a quarter, or by 0.04 × 10²¹ V/m² where it is small.", "Where the asymmetry is near 1, Vzz's sign and axis say little."]}, "run_times": {"this_property": ["r²SCAN single point with electric field gradients, 2 runs (16 atoms): 28 s (500 k-points) and 44 s (256 k-points) on 16 vCPUs."]}}